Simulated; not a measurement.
{"material": "amorphous W₅₀B₂₇Ta₁₅Si₈", "nominal_atomic_percent": {"B": 27.0, "Si": 8.0, "Ta": 15.0, "W": 50.0}, "how_its_cells_were_made": "The learned potential PET-MAD-S 1.6 cooled 6 melts of about 100 atoms (starting temperature 4500 K) at 120 K/ps, with its pressure corrected to DFT's, to 45% of their starting temperature, and then to 300 K in a few ps. VASP, in r²SCAN at one k-point, without spin, then relaxed each glass's atoms and volume at 0 K. So fast a quench leaves more disorder than a real glass has, and the composition may really crystallise or unmix.", "cell": "Number 3 of 6. One cell's values scatter about the glass's.", "atoms_in_the_cell": {"B": 27, "Si": 8, "Ta": 15, "W": 50}, "structure": {"method": "A learned potential's quench, relaxed in r²SCAN by VASP.", "cubic_cell_side_angstrom": 11.077, "positions_angstrom": {"B": [[2.29, 1.13, 1.85], [8.76, 4.25, 8.16], [4.85, 10.76, 9.39], [6.43, 3.93, 10.83], [0.28, 1.83, 6.45], [3.25, 2.34, 4.96], [10.65, 9.88, 10.12], [5.14, 9.99, 2.94], [2.28, 4.29, 10.1], [3.45, 4.45, 0.62], [1.75, 6.72, 8.66], [1.52, 7.2, 1.19], [8.76, 1.71, 2.56], [0.09, 7.24, 8.42], [4.73, 7.41, 1.14], [8.12, 6.18, 5.59], [6.53, 2.37, 6.57], [2.07, 8.63, 0.13], [0.81, 3.23, 10.56], [8.03, 7.41, 8.85], [4.93, 4.43, 3.29], [4.61, 5.47, 7.01], [9.81, 7.01, 9.42], [2.85, 7.55, 4.3], [0.78, 11.07, 2.14], [10.26, 4.12, 0.13], [8.14, 6.87, 1.07]], "Si": [[3.27, 9.59, 5.11], [7.65, 9.59, 3.88], [9.26, 8.47, 2.3], [7.97, 10.33, 6.57], [1.13, 9.48, 6.65], [0.63, 4.21, 3.34], [3.64, 1.25, 8.66], [7.97, 1.15, 9.6]], "Ta": [[9.97, 2.64, 4.52], [3.1, 8.88, 2.09], [3.4, 5.28, 4.95], [9.74, 8.29, 5.06], [8.3, 5.37, 10.19], [9.32, 0.21, 0.53], [5.24, 2.91, 1.58], [1.07, 6.86, 6.35], [8.91, 1.71, 7.26], [0.04, 2.26, 1.54], [6.2, 5.6, 1.46], [6.55, 8.83, 1.52], [9.75, 9.02, 8.07], [1.46, 0.07, 10.91], [7.46, 3.62, 3.26]], "W": [[5.64, 10.39, 5.27], [0.85, 6.87, 3.32], [4.12, 9.04, 10.52], [3.34, 6.05, 2.37], [9.99, 2.57, 9.64], [2.85, 3.27, 2.8], [6.19, 7.24, 10.31], [6.91, 3.29, 8.69], [1.51, 2.54, 8.46], [1.53, 8.8, 9.11], [6.69, 0.6, 2.45], [0.23, 5.22, 9.37], [3.07, 6.57, 10.79], [4.54, 7.7, 6.08], [10.41, 11.03, 5.76], [6.23, 8.95, 8.24], [1.23, 4.86, 1.02], [5.37, 2.55, 4.53], [7.85, 6.79, 3.44], [4.7, 4.58, 9.65], [6.66, 5.97, 7.69], [7.71, 1.16, 4.86], [1.07, 9.5, 4.05], [6.79, 10.39, 10.51], [0.3, 0.19, 8.34], [10.45, 6.69, 0.48], [1.57, 3.52, 5.67], [2.9, 2.41, 0.04], [5.2, 7.73, 3.57], [3.98, 7.17, 8.44], [2.58, 4.89, 7.87], [8.15, 2.93, 0.62], [7.91, 3.99, 6.04], [7.14, 8.09, 5.86], [6.02, 5.47, 5.02], [5.56, 1.77, 10.32], [8.78, 8.56, 10.66], [0.21, 9.14, 1.17], [3.76, 0.55, 3.56], [2.38, 0.74, 6.33], [9.39, 4.99, 2.01], [10.04, 5.44, 4.75], [10.64, 3.95, 7.11], [9.81, 10.92, 3.2], [3.55, 9.83, 7.81], [9.4, 6.33, 7.35], [6.17, 0.62, 7.79], [1.2, 1.37, 3.97], [4.38, 3.11, 6.99], [4.35, 0.09, 0.94]]}}, "density": {"method": "The volume that VASP's r²SCAN gave after the learned potential's quench.", "known_error": "Against 31 measured amorphous metals it was 3% high on average, and its root-mean-square error in a change was 9%.", "g_per_cm3": 15.2}, "resistivity": {"method": "Calculated by the Kubo–Greenwood formula, in r²SCAN without spin, by our plane-wave PAW DFT code, at 500 eV on a shifted 3×3×3 mesh. The formula's delta function is broadened to a half-width of 0.1 eV at 1/e of its height. The conductivity is averaged over the axes. The structure is VASP's relaxed one, with no thermal motion, so the temperature enters only by the Fermi function. Spin–orbit coupling, localisation beyond the cell, and a real sample's impurities, voids and surfaces are left out.", "known_error": "It narrowly missed our bar on 93 measured amorphous metals with under 40% of Mn, Fe and Co. It was about 10% low on average, and the root-mean-square error of the logarithm was 26% (32% among films), against 53% for one constant. By a split made afterwards, the 71 that are based on transition metals give 21% against 28%, with 83% of clearly different pairs in the right order, where our bar is 85%. All ten that measure over 300 µΩ cm came out at 0.4 to 0.7 of that. Only one of the 93 held nitrogen, and none was a boride or phosphide of an early transition metal.", "at_300_k_microohm_cm": 185.0, "at_other_broadenings_microohm_cm": {"0.05 eV": 195.0, "0.2 eV": 183.0, "0.4 eV": 168.0}, "notes_on_the_results": {"cautions": ["Among the checked alloys that were calculated at 100 to 200 µΩ cm, one constant did as well as this method (22%), so a small difference from another such alloy may not be real."]}}, "density_of_states": {"method": "Our sums over the same levels, in r²SCAN without spin, by our plane-wave PAW DFT code, each broadened by exp(−x²/s²) with s = 0.15 eV, and counting both spins.", "known_error": "It wasn't checked against measurements. A measured Sommerfeld coefficient is larger than the bare one, by the electrons' coupling to vibrations and spins.", "at_the_fermi_level_per_ev_and_atom": 0.42}, "run_times": ["r²SCAN ground state and Kubo–Greenwood sums in our DFT code (100 atoms): 178 s on 16 vCPUs (AMD EPYC)."]}